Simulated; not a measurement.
{"formula": "V2FeCo9", "space_group": "P4/mmm", "property": "magnetic ground state among collinear orders", "method": {"name": "r²SCAN", "program": "dft", "known_error": "On metals of V to Ni other than oxides and halides in our tests, it told rightly whether a magnet has a net moment or is an antiferromagnet in 82 of 96, made strong magnets' net moments 14% too large on average, and gave moments to 13 of 22 that have no magnetic order. Its competing phases and elements may have used any of our builds. Put on one zero, their energies agreed within 0.13 meV per atom in nine of ten, but about one magnetic run in fifty ended in another state."}, "notes": ["The moments are spins alone, and a site's is that within a sphere whose radius is about 0.4 of its atom's shortest bond.", "A label such as Co1 counts that element's sites, in the structure's order.", "Moments that are too large can reverse the polarisation's sign, as they do in iron.", "r²SCAN puts the magnetic metals Cr, Fe and Co too low in energy beside many of their compounds, so one that has been made can seem unstable, most of all where that element is among its competing phases.", "In our tests r²SCAN made most magnetic metals' net moments too large, a few by over half. A weak moment can be several times too large, and even a large one may not be real."], "caution": "Some of these results are doubtful; see the notes after them.", "structure": {"cell": {"a": 3.518, "c": 10.641}, "sites": [["V", "2g", 0, 0, 0.3348], ["Fe", "1a", 0, 0, 0], ["Co", "1c", 0.5, 0.5, 0], ["Co", "2e", 0, 0.5, 0.5], ["Co", "2h", 0.5, 0.5, 0.3349], ["Co", "4i", 0, 0.5, 0.1674]], "relaxed_in": "r²SCAN", "starting_structure": "a calculated one from the Alexandria database"}, "values": {"magnetic_order": "ferrimagnetic", "kind_of_order_is_decided_in_this_method": true, "net_moment_μB_per_formula_unit": 12.48, "magnetisation_T": 1.1, "site_moments_μB": {"V": -1.17, "Fe": 3.03, "Co1": 1.82, "Co2": 1.14, "Co3": 1.22, "Co4": 1.65}, "spin_polarisation_at_fermi_level_percent": -86, "list_of_orders": [{"order": "the ground state's order (spins opposed in none of the Co2–Co3 pairs at 2.49 Å, all of the Co2–V pairs at 2.49 Å, none of the Co1–Fe pairs at 2.49 Å, none of the Co4–Co4 pairs at 2.49 Å and none of the Co4–Fe pairs at 2.50 Å)", "energy_meV_per_magnetic_atom": 0}, {"order": "spins opposed in half of the Co2–Co3 pairs at 2.49 Å, half of the Co2–V pairs at 2.49 Å, none of the Co1–Fe pairs at 2.49 Å, none of the Co4–Co4 pairs at 2.49 Å and half of the Co4–Fe pairs at 2.50 Å (0.2 to 1.0 μB on V)", "energy_meV_per_magnetic_atom": 83}, {"order": "spins opposed in half of the Co2–Co3 pairs at 2.49 Å, all of the Co2–V pairs at 2.49 Å, none of the Co1–Fe pairs at 2.49 Å, none of the Co4–Co4 pairs at 2.49 Å and half of the Co4–Fe pairs at 2.50 Å (1.0 μB on only half of the V)", "energy_meV_per_magnetic_atom": 85}, {"order": "spins opposed in all of the Co2–Co3 pairs at 2.49 Å, none of the Co1–Fe pairs at 2.49 Å, all of the Co4–Co4 pairs at 2.49 Å and half of the Co4–Fe pairs at 2.50 Å (no moment on V and 0.8 to 1.6 μB on Co)", "energy_meV_per_magnetic_atom": 117}, {"order": "Co opposed to V and Fe (spins opposed in none of the Co2–Co3 pairs at 2.49 Å, all of the Co2–V pairs at 2.49 Å, all of the Co1–Fe pairs at 2.49 Å, none of the Co4–Co4 pairs at 2.49 Å and all of the Co4–Fe pairs at 2.50 Å)", "energy_meV_per_magnetic_atom": 125}]}, "ground_state": {"method": "r²SCAN", "program": "dft", "energy_above_hull_meV_per_atom": 70}, "notes_on_the_results": {"notes": ["By their coarse meshes of k-points, the list's energies can be several meV off.", "The polarisation is averaged over about 0.1 eV, and is negative since it favours the minority spin.", "Spins are opposed in all of the Co2–V pairs at 2.49 Å and in none of the Co1–Fe pairs at 2.49 Å.", "This is the lowest state found from 66 collinear starts. The list's distances and energies, per V or Fe or Co atom, are from rougher runs with fewer k-points, on the structure relaxed from parallel spins. Some spins of a parallel start turned over by themselves, so there is no relaxed parallel state to compare with. The list leaves out further states, from +92 up."]}}